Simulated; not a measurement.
{"formula": "YAlS3", "space_group": "Ama2", "property": "refractive index and optical absorption", "method": {"name": "r²SCAN+rVV10 by independent particles, moved to HSE06's gap, without excitons, local fields, phonons or spin–orbit coupling", "program": "dft", "known_error": "In our tests on 54 crystals with direct gaps over 1.2 eV, it missed the refractive index measured below the gap by 3% on average, while Abbe numbers were about a quarter too high, and absorption near the edge was often only half the measured."}, "notes": ["Local fields would lower the index and the absorption most for light polarised perpendicular to its layers. In our tests on four layered semiconductors, that index less the one within the layers was 0.2 to 0.6 too high, so a large birefringence may be half the real one, and a small one many times too small or of the wrong sign.", "The onsets share the error of HSE06's gap. In our tests on 150 semiconductors to which it gave 1 to 4 eV, HSE06 missed the measured gap by 0.3 eV on average, and was up to about 1 eV too narrow in ionic ones.", "The remaining notes are on the crystal's structure and ground state.", "The gap in r²SCAN+rVV10 is typically 20 to 30% too narrow, by our tests."], "structure": {"cell": {"a": 3.864, "b": 20.73, "c": 6.327}, "sites": [["Y", "4b", 0.25, 0.17, 0], ["Al", "4b", 0.25, 0.3828, 0.0651], ["S", "4b", 0.25, 0.0735, 0.7008], ["S", "4b", 0.25, 0.2833, 0.2273], ["S", "4b", 0.25, 0.3883, 0.7163]], "relaxed_in": "r²SCAN+rVV10", "starting_structure": "a calculated one from the Alexandria database"}, "values": {"refractive_index_at_long_wavelengths": 2.17, "electronic_permittivity": 4.72, "refractive_index_at_589_nm": 2.27, "refractive_index_at_589_nm_by_polarisation": {"along a": 2.29, "along b": 2.21, "along c": 2.3}, "birefringence_at_long_wavelengths": 0.078, "birefringence_at_589_nm": 0.089, "abbe_number": 17, "onset_of_direct_absorption_at_1_per_μm_eV": 3.54, "onset_above_band_gap_eV": 0.25, "onset_of_direct_absorption_at_10_per_μm_eV": 4.08, "direct_absorption_at_589_nm_per_μm": 0, "efficiency_of_an_ideal_solar_cell_0.5_μm_thick_by_direct_absorption_percent": 1.3}, "ground_state": {"method": "r²SCAN+rVV10", "program": "dft", "energy_above_hull_meV_per_atom": 65, "magnetic_order": "none"}, "notes_on_the_results": {"notes": ["Every transition is moved up by 0.60 eV, which makes the least direct gap 3.29 eV, as in HSE06. That is also its band gap, to within 0.02 eV.", "The transition across r²SCAN+rVV10's least direct gap, at Γ, is weak: its Kane energy 2|p|²/m is 0.07 eV, as a mean over polarisations (0.00 along a, 0.00 along b and 0.20 along c). The first transition at that point whose mean Kane energy is 1 eV or more lies 0.71 eV higher.", "Some polarisation reaches 1 per μm at 3.46 eV, and at 3.58 eV all of them do, a spread of 0.12 eV. By axis, it is first reached at 3.58 eV along a, 3.51 eV along b and 3.46 eV along c.", "Up to 10 eV, the mean ε₂, smoothed by 0.1 eV, has peaks of 5.6 at 5.6 eV and 8.3 at 7.1 eV."]}, "run_times": {"this_property": ["HSE06 single point with band energies (10 atoms, 36 k-points, bands at 3 k-points): 26 s on 16 vCPUs (Intel Xeon).", "r²SCAN+rVV10 single point with independent-particle optics (10 atoms, 60 k-points, 89 bands, k·p interpolation between the k-points): 57 s on 4 vCPUs (AMD EPYC).", "r²SCAN+rVV10 single point with independent-particle optics (10 atoms, 60 k-points, 1 k-point for the optics, 31 empty bands): 28 s on 4 vCPUs (AMD EPYC).", "Together these used 13 vCPU-minutes."]}}